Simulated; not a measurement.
{"material": "amorphous Si₄₃Se₅₇", "family": "selector and phase-change alloys", "design": {"base": "Se", "second": "Si", "second_percent": 43, "third": null, "third_percent": 0, "fourth": null, "fourth_percent": 0}, "nominal_atomic_percent": {"Se": 57.0, "Si": 43.0}, "method": "One cell of this glass, which learned potentials quenched from the melt and DFT then relaxed. One cell's values scatter about the glass's. The melts were cooled under a load, which was chosen to bring six trial glasses near their measured densities. So fast a quench leaves more disorder than a real glass has, and the composition may really crystallise or unmix. VASP then calculated the cells in r²SCAN+rVV10 at one k-point, without spin. A cell counts as relaxed if no force is over 0.15 eV/Å. A learned potential proposes how the ions follow a strain or a field, and directions in which it slides are pinned. That can leave one cell's modulus a fifth too high. The moduli are Voigt's averages, an upper bound. Neighbours are counted within 0.4 Å of the sum of their covalent radii but not across four-membered rings, and their means are over the atoms. The mean bond length averages each kind of bond's median. The formation energy is from the elements' crystals and molecules, whose runs had their own cutoff and k-meshes, with no correction. The electrons' responses are plain r²SCAN's. The spectrum is of independent electrons on a finer mesh, with the empty bands raised by HSE06's shift. Tauc's line is fitted where α is 100,000 to 400,000 per cm. The index is at 1550 nm, from that spectrum alone. The index leaves out the defects' absorption, below the Tauc gap or under 0.25 eV in r²SCAN. A nearly gapless cell's index can be a fifth from the others'.", "check_against_measurements": {"summary": "Against measurements on chalcogenide films and glasses, this method's mean error, and its root-mean-square error in a change, were: density 3% low and 4% (32 cases, and 1 with no value); Young's modulus 14% low and 20% (32 cases); index 7% high and 11% (18 cases); dielectric constant κ 4% high and 24% (8 cases, and 2 with no value); Tauc gap 22% low and 29% (27 cases). Over amorphous materials of all sorts, they were 1% high and 2% for 50 bond lengths, and 1% high and 13% for 53 coordination numbers. Between like materials the Tauc gap did no better than predicting no change. There were too few cases to judge dielectric constant κ. No formation energy or thermal conductivity was compared.", "properties": {"density": {"bar": "met", "least_change_taken_as_resolved": "10%"}, "Young's modulus": {"bar": "missed, with an error in a change of 20%, against a bar of 13% and 44% for predicting no change", "least_change_taken_as_resolved": "22%"}, "refractive index": {"bar": "missed, with an error in a change of 11%, against a bar of 3.5% and 22% for predicting no change", "least_change_taken_as_resolved": "13%"}, "mean bond length": {"bar": "missed, with an error in a change of 2.7% among films, against a bar of 2% and 22% for predicting no change", "least_change_taken_as_resolved": "4%"}, "mean coordination number": {"bar": "missed, with an error in a change of 13% (15% among films), against a bar of 10% and 69% for predicting no change", "least_change_taken_as_resolved": "17%"}}, "failed": {"Tauc gap, between like materials": "an error in a change of 29%, against a bar of 9% and 24% for predicting no change"}}, "atoms_in_the_cell": {"Se": 57, "Si": 43}, "density_g_per_cm3": 3.211, "youngs_modulus_gpa": 16.608, "mean_coordination": 2.84, "mean_bond_length_angstrom": 2.307, "formation_energy_ev_per_atom": -0.308, "static_dielectric_constant": 6.618, "refractive_index": 2.292, "tauc_gap_ev": 2.315, "bulk_modulus_gpa": 11.113, "shear_modulus_gpa": 6.638, "electronic_dielectric_constant": 5.208, "hse06_gap_between_levels_at_gamma_ev": 1.542, "failures": [], "structure_from_the_learned_potential": {"cubic_cell_side_angstrom": 14.23, "positions_angstrom": {"Se": [[6.975, 12.425, 1.548], [12.528, 1.856, 4.807], [12.91, 4.46, 7.88], [3.334, 12.069, 7.119], [3.03, 11.722, 2.066], [5.683, 10.321, 4.348], [4.573, 1.789, 11.094], [12.662, 8.078, 12.769], [13.984, 9.651, 10.091], [3.266, 3.927, 13.426], [4.876, 1.229, 1.386], [9.656, 11.916, 12.652], [5.676, 6.582, 5.859], [4.017, 4.539, 8.443], [6.865, 3.652, 14.043], [5.385, 6.983, 13.708], [13.976, 12.766, 7.799], [10.56, 7.249, 9.043], [1.348, 2.572, 2.1], [0.617, 10.566, 4.748], [2.427, 1.356, 8.219], [8.072, 12.723, 5.219], [3.732, 8.048, 10.543], [1.613, 14.166, 4.929], [12.301, 7.843, 5.966], [9.333, 8.405, 13.808], [10.99, 10.901, 7.84], [4.103, 12.267, 12.615], [7.267, 0.311, 12.804], [5.209, 0.848, 5.648], [10.629, 0.903, 11.095], [0.818, 6.055, 10.591], [14.039, 13.435, 1.653], [1.569, 7.893, 7.255], [7.089, 6.799, 9.177], [1.955, 9.208, 13.538], [13.989, 5.222, 4.193], [11.518, 4.813, 11.449], [10.99, 0.57, 7.701], [8.917, 3.528, 9.048], [5.765, 9.798, 7.809], [10.463, 5.105, 5.235], [11.34, 12.614, 3.623], [7.439, 0.012, 8.842], [13.233, 12.2, 12.409], [7.009, 9.991, 11.234], [7.31, 6.957, 2.483], [8.238, 3.174, 3.192], [3.497, 8.057, 2.625], [9.292, 10.005, 2.892], [12.557, 8.765, 1.965], [14.015, 2.44, 10.796], [0.718, 6.002, 0.508], [11.023, 5.699, 0.822], [8.77, 8.515, 5.924], [4.493, 4.733, 2.63], [1.581, 0.588, 13.19]], "Si": [[0.168, 7.638, 9.068], [4.017, 8.604, 12.778], [7.519, 11.366, 3.49], [12.053, 3.952, 4.034], [1.283, 12.283, 6.157], [12.067, 2.679, 11.989], [6.92, 7.982, 7.127], [5.435, 10.414, 12.869], [9.314, 1.292, 9.041], [4.398, 2.281, 8.924], [6.005, 5.178, 7.626], [10.521, 8.761, 7.354], [2.557, 11.365, 14.076], [3.255, 0.068, 6.534], [12.54, 6.683, 8.055], [13.385, 4.518, 10.123], [11.413, 9.267, 0.034], [11.551, 11.549, 13.876], [9.548, 14.019, 4.063], [8.787, 1.155, 2.205], [4.767, 3.438, 0.776], [13.279, 10.638, 8.153], [0.708, 12.791, 13.772], [0.034, 4.463, 2.04], [9.076, 3.278, 5.34], [5.093, 3.974, 11.867], [5.742, 8.751, 9.826], [4.585, 10.049, 2.349], [7.005, 1.417, 0.585], [7.547, 3.426, 7.178], [12.241, 2.2, 0.089], [10.552, 0.723, 0.675], [14.168, 9.283, 6.482], [6.182, 1.548, 7.605], [12.068, 3.895, 1.685], [8.013, 8.86, 1.392], [12.898, 6.995, 0.525], [5.148, 6.763, 1.765], [9.481, 14.154, 12.972], [6.3, 10.338, 0.785], [0.17, 1.345, 0.59], [11.698, 13.074, 1.44], [10.428, 1.362, 5.584]]}}, "structure_relaxed_by_dft": {"cubic_cell_side_angstrom": 14.346, "positions_angstrom": {"Se": [[6.922, 12.604, 1.547], [12.548, 1.592, 4.938], [13.132, 4.523, 8.398], [3.266, 12.206, 6.986], [2.942, 11.759, 2.239], [5.677, 10.387, 4.336], [4.539, 1.366, 10.764], [12.818, 8.169, 13.127], [13.781, 9.871, 10.167], [3.793, 4.117, 12.884], [5.021, 1.466, 1.021], [9.801, 12.208, 12.773], [5.665, 6.532, 6.039], [4.338, 4.367, 8.921], [7.364, 3.848, 14.282], [5.475, 7.403, 13.585], [13.911, 12.789, 7.685], [10.687, 7.349, 9.193], [1.506, 2.735, 2.071], [0.575, 10.436, 4.791], [2.258, 1.486, 7.795], [8.034, 12.825, 5.174], [4.049, 8.55, 10.42], [1.324, 14.099, 4.782], [12.516, 7.663, 6.132], [9.426, 8.515, 13.92], [10.928, 10.82, 7.544], [4.009, 12.719, 13.065], [7.558, 0.477, 12.864], [4.888, 0.838, 5.143], [11.037, 1.216, 11.363], [0.891, 6.433, 10.948], [14.113, 13.599, 1.788], [1.605, 8.141, 7.579], [7.416, 6.269, 9.089], [2.049, 9.457, 13.546], [14.25, 4.919, 4.648], [11.73, 4.986, 11.928], [10.585, 0.059, 7.677], [8.471, 2.734, 9.115], [6.597, 9.773, 8.088], [10.653, 4.836, 5.631], [11.304, 12.623, 3.605], [6.801, 13.808, 8.201], [13.385, 12.343, 12.618], [6.688, 11.34, 11.093], [7.24, 7.119, 2.319], [8.556, 3.245, 3.23], [3.509, 8.189, 2.471], [9.22, 10.097, 2.883], [12.526, 9.064, 2.115], [0.072, 2.821, 11.406], [0.719, 6.279, 1.05], [11.147, 5.857, 1.317], [8.922, 8.016, 5.881], [4.402, 4.898, 2.094], [1.523, 0.665, 13.487]], "Si": [[0.138, 7.849, 9.33], [4.1, 9.028, 12.591], [7.47, 11.486, 3.448], [12.238, 3.772, 4.369], [1.166, 12.262, 6.113], [12.323, 2.817, 12.416], [7.132, 7.741, 7.349], [5.415, 10.926, 12.87], [8.739, 0.366, 9.217], [4.308, 2.036, 8.647], [6.214, 4.981, 7.636], [10.573, 8.6, 7.29], [2.527, 11.557, 14.341], [3.068, 0.039, 6.228], [12.696, 6.73, 8.325], [13.621, 4.793, 10.643], [11.455, 9.458, 0.104], [11.64, 11.746, 13.997], [9.534, 14.074, 4.025], [8.865, 1.185, 2.219], [5.096, 3.66, 0.297], [13.17, 10.69, 8.105], [0.678, 12.96, 14.039], [0.091, 4.539, 2.389], [9.173, 3.083, 5.455], [5.52, 3.534, 11.23], [6.521, 9.01, 10.364], [4.61, 10.175, 2.325], [7.229, 1.605, 0.492], [7.47, 3.06, 7.099], [12.358, 2.344, 0.393], [10.692, 0.793, 0.765], [14.245, 9.269, 6.6], [5.967, 1.273, 7.141], [12.229, 4.005, 2.016], [7.98, 9.041, 1.294], [12.976, 7.192, 0.848], [5.133, 6.974, 1.455], [9.818, 0.16, 13.017], [6.273, 10.552, 0.68], [0.15, 1.437, 0.798], [11.794, 13.222, 1.491], [10.411, 1.12, 5.701]]}}, "run_times": ["melt and quench on a learned NEP in LAMMPS, and an anneal on PET-MAD-S 1.6, 6 runs (100 atoms): 705 to 1,610 s each on 4 vCPUs (AMD EPYC, Intel Xeon).", "r²SCAN+rVV10 relaxation in VASP, 6 runs (100 atoms): 962 to 4,978 s each on 16 vCPUs (AMD EPYC, Intel Xeon).", "r²SCAN response to a field in VASP, 4 runs (100 atoms): 1,030 to 2,375 s each on 16 vCPUs (AMD EPYC).", "r²SCAN+rVV10 force constants in VASP, with no result, 2 runs: 266 to 444 s each on 16 vCPUs (AMD EPYC).", "r²SCAN+rVV10 elastic constants in VASP, 6 runs (100 atoms): 718 to 2,112 s each on 16 vCPUs (AMD EPYC, Intel Xeon).", "HSE06 levels in VASP, 4 runs (100 atoms): 116 to 367 s each on 16 vCPUs (AMD EPYC, Intel Xeon).", "r²SCAN optical spectrum in VASP, 4 runs (100 atoms): 440 to 597 s each on 16 vCPUs (AMD EPYC).", "r²SCAN+rVV10 force constants in VASP, 2 runs (100 atoms): 423 to 638 s each on 16 vCPUs (AMD EPYC, Intel Xeon)."]}